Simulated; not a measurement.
{"formula": "Rb3ScPu2S6", "space_group": "C2/m", "property": "effective masses", "method": {"name": "r²SCAN+rVV10 without spin–orbit coupling or phonons, as the bare bands' conductivity masses, averaged over each edge's carriers at 300 K", "program": "The DFT code and BoltzTraP2 26.3.1"}, "notes": ["A carrier's mass is the harmonic mean over directions.", "The distance to the next band is the least at one k-point, among the states within 0.1 eV of the edge.", "The moments are held in their order, which a real crystal may have lost at 300 K. Another order, even of nearly the same energy, can halve or double a heavy mass.", "Values are capped at 50 mₑ. A heavier mass is only rough, and the interpolation's noise can make it far too light.", "The magnetic cell is 4 times as large as the crystal's primitive cell. That folds the bands, so the next band can be the same one, brought from another wavevector.", "In reality an actinide's 5f bands are much changed by spin–orbit coupling and by correlation, which are left out, so the figures for any edge that is made of them are only a rough guide.", "The remaining notes are on the crystal's structure and ground state.", "A partly filled 5f shell has several states in r²SCAN, and a calculation can end in one that is up to 0.1 eV per atom above the lowest, with another gap and another ranking of the magnetic orders.", "r²SCAN puts the filled 5f levels of plutonium too high and the empty ones too low, so the real gap may be much wider than r²SCAN's.", "With spin–orbit coupling a gap in r²SCAN+rVV10 is usually too narrow, so it needn't be nearer the real one than the gap without.", "r²SCAN+rVV10 can choose the wrong magnetic order, or give one to a crystal that really has none."], "caution": "Some of these results are doubtful; see the notes after them.", "values": {"electron_mass_mₑ": 37, "electron_masses_by_direction_mₑ": {"along b": 14, "at 6° from the normal to the bc plane": "over 50", "at 6° from c": "over 50"}, "electron_density_of_states_mass_mₑ": 14, "effective_density_of_conduction_states_at_300_K_per_cm3": 1.3e+21, "distance_to_the_next_conduction_band_of_its_spin_eV": 0.0, "hole_mass_mₑ": "over 50", "hole_masses_by_direction_mₑ": {"along b": "over 50", "at 12° from the normal to the bc plane": "over 50", "at 12° from c": "over 50"}, "hole_density_of_states_mass_mₑ": 23, "effective_density_of_valence_states_at_300_K_per_cm3": 2.8e+21, "distance_to_the_next_valence_band_of_its_spin_eV": 0.0}, "structure": {"cell": {"a": 7.026, "b": 12.161, "c": 7.917, "beta": 107.17}, "sites": [["Rb", "2a", 0, 0, 0], ["Rb", "4g", 0, 0.3306, 0], ["Sc", "2d", 0, 0.5, 0.5], ["Pu", "4h", 0, 0.1664, 0.5], ["S", "4i", 0.2482, 0, 0.6919], ["S", "8j", 0.2218, 0.3419, 0.6908]], "relaxed_in": "r²SCAN+rVV10", "starting_structure": "a calculated one from the Alexandria database"}, "ground_state": {"method": "r²SCAN+rVV10", "program": "dft", "energy_above_hull_meV_per_atom": 10, "magnetic_order": "antiferromagnetic"}, "notes_on_the_results": {"notes": ["Electrons: 14.5 mₑ along b, 130 at 6° from the normal to the bc plane and 190 at 6° from c, with a harmonic mean of 36.9. Their density-of-states mass, with all bands and valleys, is 13.9 mₑ. At the edge's own wavevector, the next band of its spin lies 0.07 eV higher. Among the states within 0.1 eV of the edge, that vertical distance falls to zero.", "Holes: 60 mₑ along b, 2000 at 12° from the normal to the bc plane and 3500 at 12° from c, with a harmonic mean of 170. Their density-of-states mass, with all bands and valleys, is 23.1 mₑ. Two bands of one spin meet at the edge, to within 5 meV.", "HSE06 puts a band edge in another valley, so the masses may differ from these.", "The gap of these bands, 0.88 eV, is well under HSE06's, 2.48, so their edges may be other states than the real ones, or have other shapes.", "The remaining notes are on the crystal's structure and ground state.", "The ground state's moments on plutonium are the spins alone, without the orbital moments that spin–orbit coupling brings. The real moments on plutonium, and their order, may be quite different, or they may vanish.", "In its magnetic order, a distortion shifts atoms by up to 0.02 Å, which is averaged out in the structure that is given.", "The ground state's band edges weren't searched for again with spin–orbit coupling, so its gap with that may be too wide."], "on_the_method": {"known_error": "We have no test on magnets or on bands as narrow as its electrons' and holes', whose masses depend strongly on the functional, and whose real carriers often hop as small polarons."}}, "run_times": {"this_property": ["r²SCAN+rVV10 single point with band energies, 8 runs (48 atoms, 48 k-points, spin-polarised): from 11 min (bands at 160 k-points) to 30 min (bands at 15 k-points) on 32 vCPUs, summing to 2.8 h.", "BoltzTraP2, band interpolation and Boltzmann transport (48 atoms, 44 bands, 130 irreducible k-points): 6 s on 4 vCPUs (Intel Xeon).", "Together these used 88 vCPU-hours."]}}